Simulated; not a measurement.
{"formula": "InTiSe2", "space_group": "P-6m2", "property": "band gap", "method": {"name": "HSE06, without phonons or spin–orbit coupling", "program": "dft", "known_error": "In our tests HSE06 left no gap in two magnets that are measured to have one of about 1 eV or more."}, "notes": ["The calculation keeps the crystal's symmetry, so it could miss a gap that needs orbitals or charges to order, or atoms to pair.", "The remaining notes are on the crystal's structure and ground state.", "Without a U, r²SCAN can turn an insulating sulfide or selenide with moments into a metal, as r²SCAN did GaV₄S₈ in our tests, though most such metals had no gap in HSE06 either.", "r²SCAN can give a metal moments that are too large, or that the real one lacks, and can choose the wrong order."], "values": {"band_gap_eV": 0.0, "sizes_of_the_largest_moments_within_atomic_spheres_μB": {"Ti": 0.78}}, "structure": {"cell": {"a": 3.573, "c": 8.175}, "sites": [["In", "1a", 0, 0, 0], ["Ti", "1d", "1/3", "2/3", 0.5], ["Se", "2i", "2/3", "1/3", 0.3053]], "relaxed_in": "r²SCAN", "starting_structure": "a calculated one from the Alexandria database"}, "ground_state": {"method": "r²SCAN", "program": "dft", "energy_above_hull_meV_per_atom": 100, "band_gap_eV": 0.0, "magnetic_order": "ferromagnetic"}, "notes_on_the_results": {"notes": ["Neither spin has a gap at the Fermi level in HSE06."]}, "run_times": {"this_property": ["HSE06 single point with band energies, 2 runs (4 atoms, 256 k-points, bands at 3 k-points, spin-polarised): 63 s to 2.0 min each on 16 vCPUs (Intel Xeon).", "PBEsol+U single point, 2 runs (4 atoms, 32 k-points, spin-polarised): 6 s each on 4 vCPUs (Intel Xeon).", "PBEsol+U search for the lowest filling of the orbitals (4 atoms, 32 k-points, spin-polarised, light settings): 17 s on 4 vCPUs (Intel Xeon).", "Together these used 51 vCPU-minutes."]}}